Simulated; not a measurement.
{"series": "H₂ splitting across the bonds of organosilicate glass (SiCOH) with CH₂ as a quarter of its bridges", "what_changes": "the bond", "about": "These values are gathered from the members' own records, and the series may have further members that aren't given here. A pair of members is compared in the methods that have both. The methods disagree on it if two put it in opposite orders, each by more than any stated margin, and it's otherwise too close to tell if one is within that margin. Signs are counted likewise. A percentage is null where the mean size is within the margin. Agreement between methods doesn't show that they're right.", "quantities": [{"quantity": "the lowest top over the free gas, in eV", "methods_and_checks": ["Plane-wave PAW DFT in VASP 6.6.1, at Γ, in periodic amorphous cells with no surface, which a learned potential quenched or annealed and DFT relaxed. The learned potential PET-MAD searched the bonds, and r²SCAN+rVV10 repeated a few. The other methods are single points at its structures. A molecule H–Y splits across a bond M–X, to give M–Y and X–H. It reacts, with no second one to help it, and energies have no zero-point term. A top is a path's highest saddle, and its barrier counts from the lowest minimum found before it, inside the film. A lowest value is among the few bonds that DFT repeated, and a typical one is a mean over about three near the potential's median. Energies over the free gas include the strain of making room in a cell of fixed volume, which a surface would spare, and which can outweigh the bonds' own energies in a dense film or for a large molecule. At a metal, Y usually ends among several cations, of which M is only one and needn't be the nearest, so a film's different bonds can give much the same products. In a silicate X may have no second Si, so that the reaction there cuts no bridge between two Si. These reactions missed our thin check against measurements: the lowest energies of reaction were about 1.1 eV (530%) too low, the measured ones lay between our lowest and typical ones, and one of three orders was wrong. In small molecules all four functionals put such tops about 0.2 eV (15%) under CCSD(T)'s, so their agreement doesn't bound the error. A typical value is also unsure by about 0.2 eV (11 to 27%), from the choice of bonds. In films with a metal, a harder search moved values by up to 0.4 eV (about half their size), and a large molecule's typical ones by far more."], "members": [{"member": "Si–C", "r²SCAN+rVV10": 2.59, "r²SCAN": 2.67, "rev-vdW-DF2": 2.6, "PBE0-D3(BJ)": 2.59}, {"member": "Si–O", "r²SCAN+rVV10": 2.17, "r²SCAN": 2.26, "rev-vdW-DF2": 2.1, "PBE0-D3(BJ)": 2.11}], "agreement": {"margin": 0.1, "all methods": {"on_each_member's_sign": {"agree": 2, "disagree": 0}, "on_each_pair's_order": {"agree": 1, "disagree": 0}}, "r²SCAN against r²SCAN+rVV10": {"on_each_member's_sign": {"agree": 2, "disagree": 0}, "on_each_pair's_order": {"agree": 1, "disagree": 0}, "mean_difference": 0.085, "mean_absolute_difference_as_percent_of_the_mean_size": 3.6, "mean_absolute_difference_in_changes_between_members_as_percent_of_their_mean_size": 2.4}, "rev-vdW-DF2 against r²SCAN+rVV10": {"on_each_member's_sign": {"agree": 2, "disagree": 0}, "on_each_pair's_order": {"agree": 1, "disagree": 0}, "mean_difference": -0.03, "mean_absolute_difference_as_percent_of_the_mean_size": 1.7, "mean_absolute_difference_in_changes_between_members_as_percent_of_their_mean_size": 19.0}, "PBE0-D3(BJ) against r²SCAN+rVV10": {"on_each_member's_sign": {"agree": 2, "disagree": 0}, "on_each_pair's_order": {"agree": 1, "disagree": 0}, "mean_difference": -0.03, "mean_absolute_difference_as_percent_of_the_mean_size": 1.3, "mean_absolute_difference_in_changes_between_members_as_percent_of_their_mean_size": 14.3}}}, {"quantity": "the barrier at the bond with the lowest top, in eV", "methods_and_checks": ["Plane-wave PAW DFT in VASP 6.6.1, at Γ, in periodic amorphous cells with no surface, which a learned potential quenched or annealed and DFT relaxed. The learned potential PET-MAD searched the bonds, and r²SCAN+rVV10 repeated a few. The other methods are single points at its structures. A molecule H–Y splits across a bond M–X, to give M–Y and X–H. It reacts, with no second one to help it, and energies have no zero-point term. A top is a path's highest saddle, and its barrier counts from the lowest minimum found before it, inside the film. A lowest value is among the few bonds that DFT repeated, and a typical one is a mean over about three near the potential's median. Energies over the free gas include the strain of making room in a cell of fixed volume, which a surface would spare, and which can outweigh the bonds' own energies in a dense film or for a large molecule. At a metal, Y usually ends among several cations, of which M is only one and needn't be the nearest, so a film's different bonds can give much the same products. In a silicate X may have no second Si, so that the reaction there cuts no bridge between two Si. These reactions missed our thin check against measurements: the lowest energies of reaction were about 1.1 eV (530%) too low, the measured ones lay between our lowest and typical ones, and one of three orders was wrong. In small molecules all four functionals put such tops about 0.2 eV (15%) under CCSD(T)'s, so their agreement doesn't bound the error. A typical value is also unsure by about 0.2 eV (11 to 27%), from the choice of bonds. In films with a metal, a harder search moved values by up to 0.4 eV (about half their size), and a large molecule's typical ones by far more."], "members": [{"member": "Si–C", "r²SCAN+rVV10": 2.59, "r²SCAN": 2.58, "rev-vdW-DF2": 2.57, "PBE0-D3(BJ)": 2.6}, {"member": "Si–O", "r²SCAN+rVV10": 2.28, "r²SCAN": 2.3, "rev-vdW-DF2": 2.24, "PBE0-D3(BJ)": 2.27}], "agreement": {"margin": 0.1, "all methods": {"on_each_member's_sign": {"agree": 2, "disagree": 0}, "on_each_pair's_order": {"agree": 1, "disagree": 0}}, "r²SCAN against r²SCAN+rVV10": {"on_each_member's_sign": {"agree": 2, "disagree": 0}, "on_each_pair's_order": {"agree": 1, "disagree": 0}, "mean_difference": 0.005, "mean_absolute_difference_as_percent_of_the_mean_size": 0.6, "mean_absolute_difference_in_changes_between_members_as_percent_of_their_mean_size": 9.7}, "rev-vdW-DF2 against r²SCAN+rVV10": {"on_each_member's_sign": {"agree": 2, "disagree": 0}, "on_each_pair's_order": {"agree": 1, "disagree": 0}, "mean_difference": -0.03, "mean_absolute_difference_as_percent_of_the_mean_size": 1.2, "mean_absolute_difference_in_changes_between_members_as_percent_of_their_mean_size": 6.5}, "PBE0-D3(BJ) against r²SCAN+rVV10": {"on_each_member's_sign": {"agree": 2, "disagree": 0}, "on_each_pair's_order": {"agree": 1, "disagree": 0}, "mean_difference": 0.0, "mean_absolute_difference_as_percent_of_the_mean_size": 0.4, "mean_absolute_difference_in_changes_between_members_as_percent_of_their_mean_size": 6.5}}}, {"quantity": "the lowest energy of reaction, in eV", "methods_and_checks": ["Plane-wave PAW DFT in VASP 6.6.1, at Γ, in periodic amorphous cells with no surface, which a learned potential quenched or annealed and DFT relaxed. The learned potential PET-MAD searched the bonds, and r²SCAN+rVV10 repeated a few. The other methods are single points at its structures. A molecule H–Y splits across a bond M–X, to give M–Y and X–H. It reacts, with no second one to help it, and energies have no zero-point term. A top is a path's highest saddle, and its barrier counts from the lowest minimum found before it, inside the film. A lowest value is among the few bonds that DFT repeated, and a typical one is a mean over about three near the potential's median. Energies over the free gas include the strain of making room in a cell of fixed volume, which a surface would spare, and which can outweigh the bonds' own energies in a dense film or for a large molecule. At a metal, Y usually ends among several cations, of which M is only one and needn't be the nearest, so a film's different bonds can give much the same products. In a silicate X may have no second Si, so that the reaction there cuts no bridge between two Si. These reactions missed our thin check against measurements: the lowest energies of reaction were about 1.1 eV (530%) too low, the measured ones lay between our lowest and typical ones, and one of three orders was wrong. In small molecules all four functionals put such tops about 0.2 eV (15%) under CCSD(T)'s, so their agreement doesn't bound the error. A typical value is also unsure by about 0.2 eV (11 to 27%), from the choice of bonds. In films with a metal, a harder search moved values by up to 0.4 eV (about half their size), and a large molecule's typical ones by far more."], "members": [{"member": "Si–C", "r²SCAN+rVV10": -0.14, "r²SCAN": -0.08, "rev-vdW-DF2": -0.11, "PBE0-D3(BJ)": -0.25}, {"member": "Si–O", "r²SCAN+rVV10": 0.81, "r²SCAN": 0.9, "rev-vdW-DF2": 0.74, "PBE0-D3(BJ)": 0.73}], "agreement": {"margin": 0.1, "all methods": {"on_each_member's_sign": {"agree": 1, "disagree": 0, "too_close_to_tell": 1}, "on_each_pair's_order": {"agree": 1, "disagree": 0}}, "r²SCAN against r²SCAN+rVV10": {"on_each_member's_sign": {"agree": 1, "disagree": 0, "too_close_to_tell": 1}, "on_each_pair's_order": {"agree": 1, "disagree": 0}, "mean_difference": 0.075, "mean_absolute_difference_as_percent_of_the_mean_size": 15.8, "mean_absolute_difference_in_changes_between_members_as_percent_of_their_mean_size": 3.2}, "rev-vdW-DF2 against r²SCAN+rVV10": {"on_each_member's_sign": {"agree": 2, "disagree": 0}, "on_each_pair's_order": {"agree": 1, "disagree": 0}, "mean_difference": -0.02, "mean_absolute_difference_as_percent_of_the_mean_size": 10.5, "mean_absolute_difference_in_changes_between_members_as_percent_of_their_mean_size": 10.5}, "PBE0-D3(BJ) against r²SCAN+rVV10": {"on_each_member's_sign": {"agree": 2, "disagree": 0}, "on_each_pair's_order": {"agree": 1, "disagree": 0}, "mean_difference": -0.095, "mean_absolute_difference_as_percent_of_the_mean_size": 20.0, "mean_absolute_difference_in_changes_between_members_as_percent_of_their_mean_size": 3.2}}}, {"quantity": "a typical top over the free gas, in eV", "methods_and_checks": ["Plane-wave PAW DFT in VASP 6.6.1, at Γ, in periodic amorphous cells with no surface, which a learned potential quenched or annealed and DFT relaxed. The learned potential PET-MAD searched the bonds, and r²SCAN+rVV10 repeated a few. The other methods are single points at its structures. A molecule H–Y splits across a bond M–X, to give M–Y and X–H. It reacts, with no second one to help it, and energies have no zero-point term. A top is a path's highest saddle, and its barrier counts from the lowest minimum found before it, inside the film. A lowest value is among the few bonds that DFT repeated, and a typical one is a mean over about three near the potential's median. Energies over the free gas include the strain of making room in a cell of fixed volume, which a surface would spare, and which can outweigh the bonds' own energies in a dense film or for a large molecule. At a metal, Y usually ends among several cations, of which M is only one and needn't be the nearest, so a film's different bonds can give much the same products. In a silicate X may have no second Si, so that the reaction there cuts no bridge between two Si. These reactions missed our thin check against measurements: the lowest energies of reaction were about 1.1 eV (530%) too low, the measured ones lay between our lowest and typical ones, and one of three orders was wrong. In small molecules all four functionals put such tops about 0.2 eV (15%) under CCSD(T)'s, so their agreement doesn't bound the error. A typical value is also unsure by about 0.2 eV (11 to 27%), from the choice of bonds. In films with a metal, a harder search moved values by up to 0.4 eV (about half their size), and a large molecule's typical ones by far more."], "members": [{"member": "Si–C", "note": "It's over 3 bonds.", "r²SCAN+rVV10": 2.96, "r²SCAN": 3.05, "rev-vdW-DF2": 2.95, "PBE0-D3(BJ)": 2.95}, {"member": "Si–O", "note": "It's over 3 bonds.", "r²SCAN+rVV10": 2.8, "r²SCAN": 2.9, "rev-vdW-DF2": 2.7, "PBE0-D3(BJ)": 2.76}], "agreement": {"margin": 0.1, "all methods": {"on_each_member's_sign": {"agree": 2, "disagree": 0}, "on_each_pair's_order": {"agree": 1, "disagree": 0}}, "r²SCAN against r²SCAN+rVV10": {"on_each_member's_sign": {"agree": 2, "disagree": 0}, "on_each_pair's_order": {"agree": 1, "disagree": 0}, "mean_difference": 0.095, "mean_absolute_difference_as_percent_of_the_mean_size": 3.3, "mean_absolute_difference_in_changes_between_members_as_percent_of_their_mean_size": 6.3}, "rev-vdW-DF2 against r²SCAN+rVV10": {"on_each_member's_sign": {"agree": 2, "disagree": 0}, "on_each_pair's_order": {"agree": 1, "disagree": 0}, "mean_difference": -0.055, "mean_absolute_difference_as_percent_of_the_mean_size": 1.9, "mean_absolute_difference_in_changes_between_members_as_percent_of_their_mean_size": 56.2}, "PBE0-D3(BJ) against r²SCAN+rVV10": {"on_each_member's_sign": {"agree": 2, "disagree": 0}, "on_each_pair's_order": {"agree": 1, "disagree": 0}, "mean_difference": -0.025, "mean_absolute_difference_as_percent_of_the_mean_size": 0.9, "mean_absolute_difference_in_changes_between_members_as_percent_of_their_mean_size": 18.8}}}, {"quantity": "a typical barrier, in eV", "methods_and_checks": ["Plane-wave PAW DFT in VASP 6.6.1, at Γ, in periodic amorphous cells with no surface, which a learned potential quenched or annealed and DFT relaxed. The learned potential PET-MAD searched the bonds, and r²SCAN+rVV10 repeated a few. The other methods are single points at its structures. A molecule H–Y splits across a bond M–X, to give M–Y and X–H. It reacts, with no second one to help it, and energies have no zero-point term. A top is a path's highest saddle, and its barrier counts from the lowest minimum found before it, inside the film. A lowest value is among the few bonds that DFT repeated, and a typical one is a mean over about three near the potential's median. Energies over the free gas include the strain of making room in a cell of fixed volume, which a surface would spare, and which can outweigh the bonds' own energies in a dense film or for a large molecule. At a metal, Y usually ends among several cations, of which M is only one and needn't be the nearest, so a film's different bonds can give much the same products. In a silicate X may have no second Si, so that the reaction there cuts no bridge between two Si. These reactions missed our thin check against measurements: the lowest energies of reaction were about 1.1 eV (530%) too low, the measured ones lay between our lowest and typical ones, and one of three orders was wrong. In small molecules all four functionals put such tops about 0.2 eV (15%) under CCSD(T)'s, so their agreement doesn't bound the error. A typical value is also unsure by about 0.2 eV (11 to 27%), from the choice of bonds. In films with a metal, a harder search moved values by up to 0.4 eV (about half their size), and a large molecule's typical ones by far more."], "members": [{"member": "Si–C", "note": "It's over 3 bonds.", "r²SCAN+rVV10": 3.04, "r²SCAN": 3.05, "rev-vdW-DF2": 3.02, "PBE0-D3(BJ)": 3.06}, {"member": "Si–O", "note": "It's over 3 bonds.", "r²SCAN+rVV10": 2.87, "r²SCAN": 2.9, "rev-vdW-DF2": 2.78, "PBE0-D3(BJ)": 2.86}], "agreement": {"margin": 0.1, "all methods": {"on_each_member's_sign": {"agree": 2, "disagree": 0}, "on_each_pair's_order": {"agree": 1, "disagree": 0}}, "r²SCAN against r²SCAN+rVV10": {"on_each_member's_sign": {"agree": 2, "disagree": 0}, "on_each_pair's_order": {"agree": 1, "disagree": 0}, "mean_difference": 0.02, "mean_absolute_difference_as_percent_of_the_mean_size": 0.7, "mean_absolute_difference_in_changes_between_members_as_percent_of_their_mean_size": 11.8}, "rev-vdW-DF2 against r²SCAN+rVV10": {"on_each_member's_sign": {"agree": 2, "disagree": 0}, "on_each_pair's_order": {"agree": 1, "disagree": 0}, "mean_difference": -0.055, "mean_absolute_difference_as_percent_of_the_mean_size": 1.9, "mean_absolute_difference_in_changes_between_members_as_percent_of_their_mean_size": 41.2}, "PBE0-D3(BJ) against r²SCAN+rVV10": {"on_each_member's_sign": {"agree": 2, "disagree": 0}, "on_each_pair's_order": {"agree": 1, "disagree": 0}, "mean_difference": 0.005, "mean_absolute_difference_as_percent_of_the_mean_size": 0.5, "mean_absolute_difference_in_changes_between_members_as_percent_of_their_mean_size": 17.6}}}, {"quantity": "a typical energy of reaction, in eV", "methods_and_checks": ["Plane-wave PAW DFT in VASP 6.6.1, at Γ, in periodic amorphous cells with no surface, which a learned potential quenched or annealed and DFT relaxed. The learned potential PET-MAD searched the bonds, and r²SCAN+rVV10 repeated a few. The other methods are single points at its structures. A molecule H–Y splits across a bond M–X, to give M–Y and X–H. It reacts, with no second one to help it, and energies have no zero-point term. A top is a path's highest saddle, and its barrier counts from the lowest minimum found before it, inside the film. A lowest value is among the few bonds that DFT repeated, and a typical one is a mean over about three near the potential's median. Energies over the free gas include the strain of making room in a cell of fixed volume, which a surface would spare, and which can outweigh the bonds' own energies in a dense film or for a large molecule. At a metal, Y usually ends among several cations, of which M is only one and needn't be the nearest, so a film's different bonds can give much the same products. In a silicate X may have no second Si, so that the reaction there cuts no bridge between two Si. These reactions missed our thin check against measurements: the lowest energies of reaction were about 1.1 eV (530%) too low, the measured ones lay between our lowest and typical ones, and one of three orders was wrong. In small molecules all four functionals put such tops about 0.2 eV (15%) under CCSD(T)'s, so their agreement doesn't bound the error. A typical value is also unsure by about 0.2 eV (11 to 27%), from the choice of bonds. In films with a metal, a harder search moved values by up to 0.4 eV (about half their size), and a large molecule's typical ones by far more."], "members": [{"member": "Si–C", "note": "It's over 3 bonds.", "r²SCAN+rVV10": 0.54, "r²SCAN": 0.62, "rev-vdW-DF2": 0.55, "PBE0-D3(BJ)": 0.48}, {"member": "Si–O", "note": "It's over 3 bonds.", "r²SCAN+rVV10": 1.78, "r²SCAN": 1.88, "rev-vdW-DF2": 1.7, "PBE0-D3(BJ)": 1.69}], "agreement": {"margin": 0.1, "all methods": {"on_each_member's_sign": {"agree": 2, "disagree": 0}, "on_each_pair's_order": {"agree": 1, "disagree": 0}}, "r²SCAN against r²SCAN+rVV10": {"on_each_member's_sign": {"agree": 2, "disagree": 0}, "on_each_pair's_order": {"agree": 1, "disagree": 0}, "mean_difference": 0.09, "mean_absolute_difference_as_percent_of_the_mean_size": 7.8, "mean_absolute_difference_in_changes_between_members_as_percent_of_their_mean_size": 1.6}, "rev-vdW-DF2 against r²SCAN+rVV10": {"on_each_member's_sign": {"agree": 2, "disagree": 0}, "on_each_pair's_order": {"agree": 1, "disagree": 0}, "mean_difference": -0.035, "mean_absolute_difference_as_percent_of_the_mean_size": 3.9, "mean_absolute_difference_in_changes_between_members_as_percent_of_their_mean_size": 7.3}, "PBE0-D3(BJ) against r²SCAN+rVV10": {"on_each_member's_sign": {"agree": 2, "disagree": 0}, "on_each_pair's_order": {"agree": 1, "disagree": 0}, "mean_difference": -0.075, "mean_absolute_difference_as_percent_of_the_mean_size": 6.5, "mean_absolute_difference_in_changes_between_members_as_percent_of_their_mean_size": 2.4}}}]}